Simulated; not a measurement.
{"film": "Ru", "face": "Ru(10-15)", "precursor": "Ru(C6H6)(chd)", "co_reactants": ["O2", "H2"], "abbreviations": {"chd": "1,3-cyclohexadiene, C6H8", "C6H6": "benzene, C6H6"}, "about": "A calculated cycle of thermal atomic layer deposition (ALD), in growth on one face of the film itself, so it says nothing of nucleation on another material. Its values are calculated, and use a measurement only where they say so. The precursor and the process may never have been tried, and volatility wasn't calculated. * marks an adsorbed species, (g) a gas and (s) a solid. Formulas show which atoms are joined, and no multiple bonds.", "caveat": "In rev-vdW-DF2's tests of this slab with Cl, CO and an adatom, a finer k-mesh than the energies' moved an energy of adsorption by up to 0.01 eV (0.6%), a wider cell (where the site was the same) by 0.01 eV (0.6%), and more held layers by 0.13 eV (7.0%), where the percentages are of those energies' mean size.", "series": ["Thermal ALD on Ru(10-15) with O2 and then H2, in which the metal's precursor changes", "Thermal ALD on Ru(10-15) from Ru(C6H6)(chd), in which the co-reactant changes", "Thermal ALD from Ru(C6H6)(chd) and O2 and then H2, in which the film or its face changes"], "conditions": "Ru(C6H6)(chd) at 10 Pa for 2 s, then O2 at 100 Pa for 10 s, then H2 at 100 Pa for 10 s, each followed by 5 s in vacuum.", "method": {"slab": "The slab was cut from the crystal at rev-vdW-DF2's lattice (a = 2.711, c = 4.276 Å), and is 7.2 Å thick, with its lowest 50% of atoms held. It has narrow (0001) terraces, between steps of both close-packed sorts.", "dft": "Plane-wave PAW DFT in our DFT code. Each adsorbed fragment and each step was calculated alone on a slab about 11 to 14 Å wide. Learned potentials proposed poses and paths, and rev-vdW-DF2 gave the structures and the adsorbates' harmonic vibrations. r²SCAN+rVV10, optB88-vdW and RPBE are single points on those. optB88-vdW is close kin to rev-vdW-DF2, so their agreement shows little. RPBE has no dispersion, and can leave a molecule unbound on those structures, which acts as a false barrier to its landing, so its kinetics means little for bulky precursors.", "network": "The steps were listed by rule: the loss of each ligand, the scissions of small fragments, chosen transfers of H and of ligands, and the ways to volatile products. A step outside that list may be faster. A metal complex or silane that any of our cycles doses is taken only in the pose in which it lands, even where a step makes it on the face. Some have a form that is lower by 0.2 to about 2 eV, so such a step can be far too slow. A larger ligand breaks down only by the one or two routes that a rough search with the learned potential PET-MAD found easiest, and takes H in one order. That choice matters: for one Ru precursor, adding other cycles' carbon fragments cut the growth 7 to 600 times, and the precursor's own deposition thousands of times.", "rates": "Harmonic transition-state theory, on the adsorbates' own modes less a saddle's lowest, with those under 50 cm⁻¹ raised to that, and ideal gases with their full entropy. There's no tunnelling, and equivalent paths count once. Diffusion and a molecule's landing in its adsorbed state are assumed to have no barrier. An atom joins or leaves a solid, with no barrier, as a bare adatom. On a flat face a lone one usually lies well above the solid, so the last ligand may leave more easily at a real step or island. A metal atom can also do so with one of the face's O, as at a kink, and in a further run with one halogen. Either can give etching, which may or may not be real. Where DFT's layers of a compound film's own elements, or of Al or Zn, gather into islands, atoms also pass straight between those and the solids, which can speed etching as well as growth, though a step's values are a lone adatom's. Other atoms first have to leave theirs.", "simulation": "Our own mean-field rate equations, with 15 sites a nm² and nothing fitted to measurements, ran from the clean face for up to 100 cycles. Residues can go on building up for thousands, so even a growth that isn't marked as still changing may later fall, or stop. By-products never return, one with a metal, Si or B but no C or H leaves no faster than its vapour pressure in that functional allows (where it isn't also a reactant, and the calculated solids and 100 Pa of O2 can make it up; RPBE's is often many powers of ten above the others', and can give false etching), and the face keeps its structure. In a cycle, residues stay on top and block the face, and a solid that their chemical potentials favour is only noted. The precursor was also run by itself, on the steps that all its cycles on this face share, and once more with its metal's carbides, nitrides, oxides and phosphides free to grow and one atomic layer of the film within reach. Any carbon of its own can also become graphite, with no barrier, in a third such run, and in no other. In those three its own O, and its N except on a nitride, are crowded as its other fragments are. No other solid has a surface of its own, so the model can miss the growth of an oxide that ends a real window. The cycles ended sooner only where they repeated exactly, or were very slow to integrate. Any others are marked as still changing if their deposit varied by over 5% plus 0.005 atoms a nm² in the last 30, unless they swing. A swing's mean can depend on the time steps. Bare foreign adatoms that are under 1e-20 a site name no solid, unless the face also holds islands of them, or bare carbon chains.", "crowding": "A fragment's binding weakens as in DFT's layers of it, or of one with the same two or more atoms other than H, and steeply beyond the densest, which a small cell can make too sharp for a large ligand. Any other, and NH3, is raised by the layer's spreading pressure times its van der Waals footprint, and if it's volatile by at most its binding. Any attraction in DFT's layers is left out, unless single atoms gather into islands. A gas with a calculated vapour pressure counts as volatile above 1e-4 Pa, a sharp switch that can itself start or stop the growth. Only this cycle's own layers lend their curves, so another cycle on this face may crowd the same fragment differently. A molecule that may lie on top of the layer takes almost no room, so one that evaporates slowly can pile up past a layer. A metal complex's saddle is raised as its reactants are, and any other by the mean of its two sides. There are no hydrogen bonds between unlike species, so NH3 and H2O are hindered too much. In 5678 of our rev-vdW-DF2 calculations of a fragment or a saddle in a layer of another, made after this rule was chosen, the mean rise was 0.52 eV, and 0.80 eV by this rule, whose mean error was 0.50 eV (77% of the rises' mean size). 40% of those layers were of O, CO, Cl or F, and 75% on pure metals. A full layer can jam, since a step's products need their whole size in it, which can give a false lack of growth. Growth can be very sensitive to those sizes: making one residue 7% smaller cut one cycle's a hundredfold, and giving fragments that differ only in H their own sizes, in place of one, moved some onsets by over 200 K, in several functionals alike. The model also assumes that H crowds only H, that bare metal atoms crowd only each other, that a co-reactant's own O, N, halogen, Si, B, Al or Zn species crowd only each other (but for O beside a halide or oxide precursor), and that all the rest crowd each other. In DFT's layers those groups do crowd each other. The assumption stands in for a real layer's defects and for reactions on top of it, so the groups' amounts can add up to more than a real face holds. One further run has a single group. Where a layer was calculated in two cells, and its lone fragment binds more strongly in the wider one than in the narrower, that gain is left out, as is any smaller repulsion. Here an adsorbed metal atom with two or more O and nothing else is crowded as those O are, since by its footprint it would take the place of a layer of O. DFT's few cells of such oxides among O crowd them less than that, so their escape may be underestimated."}, "checks_against_measurements": ["This model missed our pass mark against published processes (70% of each outcome right, and temperatures within 50 K, better than guessing their median and 75% in order). So did an earlier version, whose cases guided its changes. It ran at its own doses, on flat faces, and is fitted to no case, but wasn't built blind to any. Growth counted, self-limited or not, at any temperature that the paper tried, unless one foreign solid stayed favoured. The figures are rev-vdW-DF2's. Its new cases are too few for a pass. Of 6 processes that grew the metal, it grew it in 3, but all of those are just old cases with one more dose. In 6 that grew an oxide or a nitride, it grew no metal, but nothing else either. For 7 precursors, its temperatures of decomposition were a mean 219 K from the published ones (42% of the absolute temperature; +162 K with its sign), or 120 K (23%; +40 K) if their carbon can become graphite, against 85 K for guessing their median. Many of the published ones are only upper bounds, and one is disputed. On the old cases, which are no test of the changes, it grew the metal in 19 of the 24 that did (RPBE in 4, and rev-vdW-DF2 in 2 if every adsorbate crowds every other), and wrongly in 3 of the 11 that didn't. It was off by 78 K (16%; +58 K) in 18 lowest reported temperatures of growth, against 47 K for guessing, and by 267 K (50%; +255 K) in 8 of decomposition, or 126 K (24%; +37 K) with graphite, against 86 K. Temperatures outside 50 to 650 °C count as those ends, and without graphite 9 of the 15 precursors didn't decompose below 650 °C. Most of the processes that grew the metal burn the ligands of Ru, Rh or Ir, and none confirms the model's growth from a chloride, or of a silicide or an aluminide.", "Against the tabulated enthalpies of 26 whole reactions of 12 precursors (halides, carbonyls and RuO₄), for each molecule of precursor, the mean absolute error was 1.57 eV (47% of the mean size) in rev-vdW-DF2, 1.59 (47%) in r²SCAN+rVV10, 1.94 (57%) in optB88-vdW and 1.76 (52%) in RPBE. Every one was too far uphill in every method, so the methods' spread doesn't show this error. VASP repeated three of them in all but RPBE, and was a further 0.05 to 0.36 eV uphill (2% to 13% of the error). In rev-vdW-DF2, 93 differences between them of over 0.3 eV (5.1 on average) were 15% off, and 95% had the right sign. So rev-vdW-DF2 missed our pass mark (0.5 eV and 15%). For 3 that burn two precursors' ligands, the mean absolute error was 5.53 eV (8.9% of the mean size) in rev-vdW-DF2, 4.46 (7.1%) in r²SCAN+rVV10, 5.67 (9.1%) in optB88-vdW and 4.88 (7.8%) in RPBE. So rev-vdW-DF2 missed our pass mark (the same).", "Against 15 barriers of small molecules on Ru, Rh, Ir and NiAl, derived from measurements (three are those of functionals that match molecular beams, one of them RPBE), the mean absolute error was 0.41 eV (46% of the mean size) in rev-vdW-DF2, 0.50 (55%) in r²SCAN+rVV10, 0.35 (39%) in optB88-vdW and 0.16 (18%) in RPBE. On average rev-vdW-DF2 put the 7 from the gas 0.56 eV (77%) too low, the 5 splittings on the surface 0.29 eV (31%) too low and the 3 recombinations 0.28 eV (22%) too high. In rev-vdW-DF2, 29 differences between them of over 0.2 eV (0.87 on average) were 58% off, and 86% had the right sign. So rev-vdW-DF2 missed our pass mark (0.2 eV and 25%, with differences under 50% off and 85% right in sign). RPBE met it. Trends between faces are barely tested. No measured case had a halogen, a precursor or a large ligand, or was on Mo or a silicide.", "Against 9 binding energies of H, O and small molecules on Ru, Rh and Ir, derived from measurements, the mean absolute error was 0.33 eV (29% of the mean size) in rev-vdW-DF2, 0.49 (43%) in r²SCAN+rVV10, 0.33 (29%) in optB88-vdW and 0.29 (25%) in RPBE. In rev-vdW-DF2, all of them were too strong. RPBE's error is mostly that of NH₃ and two alkanes, which it binds too weakly or not at all. In rev-vdW-DF2, 7 differences between them of over 0.2 eV (0.61 on average) were 25% off, and 100% had the right sign. So rev-vdW-DF2 missed our pass mark (0.2 eV and 25%, with differences under 50% off and 85% right in sign). Trends between faces are barely tested. No measured case had a halogen, a precursor or a large ligand, or was on Mo or a compound."], "this_network": {"fragments": 83, "steps": {"with a saddle": 147, "with no saddle on their lowest proposed path": 2, "with an estimated top": 2}, "layers": 12}, "how_steps_are_given": "Each functional's list is the reaction energy and the barrier (electronic, in eV), and log10 of the rate constant per second at 200, 300 and 400 °C. All are for the bare face, and count from reactants that lie apart, so crowding changes them. A rate is the constant times each reactant's coverage, and a landing's is for one site at its dose's pressure. The bonds and the prefactor are rev-vdW-DF2's, and the prefactor goes with the electronic barrier at 300 °C. The lists of fastest steps rank only scissions, chosen transfers and desorption, and not additions or most other reverse steps, which may be faster.", "cycle": {"simulation": "rev-vdW-DF2's at 275 °C", "outcome": "self-limited growth", "its last cycle's balance for each Ru atom, to two figures, without traces but with side reactions, which an endless supply of gas can make huge": "Ru(C6H6)(chd)(g) + 0.49 H2(g) + 2.5 O2(g) → Ru(s) + 0.35 chd(g) + 1.4 C6H6(g) + 1.6 CO2(g) + 1.9 H2O(g)", "route": "One closed route along that cycle's net flows, for one unit of Ru. Others run beside it, so its net reaction needn't be the balance. On balance this route takes up no H2.", "net": {"reaction": "Ru(C6H6)(chd)(g) + 1/2 O2(g) → Ru(s) + 2 C6H6(g) + H2O(g)", "electronic energy, and free energy at 200, 300 and 400 °C with each gas at 1 bar, in eV": {"rev-vdW-DF2": [-3.46, -4.56, -4.78, -5.0], "r²SCAN+rVV10": [-3.37, -4.46, -4.68, -4.9], "optB88-vdW": [-3.56, -4.65, -4.87, -5.09], "RPBE": [-3.69, -4.79, -5.01, -5.23]}, "agreement": "The functionals agree on the sign at 300 °C, where they differ by up to 0.33 eV, or 7% of its mean size.", "by_other_methods": {"about": "Enthalpy at 298 K, partly from measurement. The gases and the solid's free atoms are in each method, in Gaussians, with rev-vdW-DF2's vibrations. The atoms condense by their elements' measured enthalpies of sublimation (CRC Handbook, 2000), and a compound forms from its elements in rev-vdW-DF2. It has no spin–orbit coupling, whose lowering of a heavy atom would put deposition further downhill. No rate or simulation uses it. Against the tabulated enthalpies of 12 reductions of gaseous halides and oxides by H₂, the mean absolute error was 0.46 eV (20% of the mean size) in ωB97M-V, 0.55 (23%) in ωB97M(2) and 0.35 (15%) in CCSD(T). So ωB97M-V missed our pass mark (0.5 eV and 15%). On the 26 reactions by which the slabs' methods were checked, the mean absolute error was 0.72 eV (21% of the mean size) in ωB97M-V, 0.85 (25%) in ωB97M(2) and 0.32 (9.4%) in CCSD(T). On the 3 that burn ligands, the mean absolute error was 1.68 eV (2.7% of the mean size) in ωB97M-V, 1.68 (2.7%) in ωB97M(2) and 0.32 (2.1%) in CCSD(T) (on the 1 that gave a value). No scored case had Rh or Ir.", "enthalpy_at_25_°C_eV": {"CCSD(T)": -3.34, "ωB97M-V": -3.92, "ωB97M(2)": -2.94}}}, "doses": [{"dose": "Ru(C6H6)(chd)", "sum": "Ru(C6H6)(chd)(g) → Ru(s) + 2 C6H6(g) + H2(g)", "steps": [{"step": "Ru(C6H6)(chd)(g) → Ru(C6H6)(chd)*", "rev-vdW-DF2": [-4.08, 0.0, 3.7, 3.7, 3.6], "r²SCAN+rVV10": [-4.68, 0.0, 3.7, 3.7, 3.6], "optB88-vdW": [-3.79, 0.0, 3.7, 3.7, 3.6], "RPBE": [-1.02, 0.0, 3.7, 3.7, 3.6]}, {"step": "Ru(C6H6)(chd)* → Ru(chd)* + C6H6*", "note": "Its lowest proposed path had no saddle. Any further barrier is the height of a pose on that path over the lowest one.", "rev-vdW-DF2": [-1.95, 12.1, 12.4, 12.5], "r²SCAN+rVV10": [-2.04, 0.22, 11.1, 11.5, 11.8], "optB88-vdW": [-2.05, 0.0, 13.0, 13.1, 13.1], "RPBE": [-2.18, 0.0, 13.0, 13.1, 13.1], "log10_prefactor": 13.4}, {"step": "Ru(chd)* → Ru(cyclo[CH2CHCHCHCHCH])* + H*", "rev-vdW-DF2": [-0.43, 0.28, 10.6, 11.0, 11.3], "r²SCAN+rVV10": [-0.45, 0.31, 10.3, 10.7, 11.1], "optB88-vdW": [-0.43, 0.3, 10.3, 10.8, 11.1], "RPBE": [-0.41, 0.3, 10.4, 10.8, 11.1], "bonds_at_the_saddle": "C–H 1.40 Å", "log10_prefactor": 13.4}, {"step": "Ru(cyclo[CH2CHCHCHCHCH])* → Ru* + cyclo[CH2CHCHCHCHCH]*", "note": "Its top is the highest of several saddles.", "rev-vdW-DF2": [0.04, 1.11, 1.4, 3.4, 4.7], "r²SCAN+rVV10": [0.03, 1.23, 0.2, 2.4, 3.9], "optB88-vdW": [0.03, 1.13, 1.3, 3.3, 4.6], "RPBE": [0.06, 1.47, -2.4, 0.2, 2.1], "bonds_at_the_saddle": "Ru–C 3.00 Å", "log10_prefactor": 13.1}, {"step": "cyclo[CH2CHCHCHCHCH]* → C6H6* + H*", "rev-vdW-DF2": [-0.55, 0.32, 10.6, 10.9, 11.2], "r²SCAN+rVV10": [-0.59, 0.34, 10.3, 10.7, 11.0], "optB88-vdW": [-0.48, 0.42, 9.5, 10.0, 10.5], "RPBE": [-0.33, 0.55, 8.1, 8.9, 9.5], "bonds_at_the_saddle": "C–H 1.42 Å", "log10_prefactor": 13.7}, {"step": "C6H6* → C6H6(g)", "times": "2", "rev-vdW-DF2": [2.53, 2.53, -10.4, -5.7, -2.5], "r²SCAN+rVV10": [2.88, 2.88, -14.1, -8.8, -5.1], "optB88-vdW": [2.37, 2.37, -8.6, -4.2, -1.2], "RPBE": [0.93, 0.93, 6.7, 8.4, 9.5], "log10_prefactor": 16.6}, {"step": "2 H* → H2*, with no saddle by assumption", "note": "Many starts of H2* fell apart as they relaxed on the learned potential PET-MAD, so the simulation lets it split and rejoin with no saddle, beside any path that has one. DFT didn't test that.", "reaction_energy_eV": {"rev-vdW-DF2": 0.68, "r²SCAN+rVV10": 0.75, "optB88-vdW": 0.67, "RPBE": 0.64}}, {"step": "H2* → H2(g)", "rev-vdW-DF2": [0.61, 0.61, 7.9, 9.0, 9.7], "r²SCAN+rVV10": [0.76, 0.76, 6.3, 7.6, 8.5], "optB88-vdW": [0.55, 0.55, 8.5, 9.5, 10.1], "RPBE": [0.41, 0.41, 10.0, 10.7, 11.1], "log10_prefactor": 14.3}, {"step": "Ru* → Ru(s)", "reaction_energy_eV": {"rev-vdW-DF2": -0.42, "r²SCAN+rVV10": -0.42, "optB88-vdW": -0.39, "RPBE": -0.36}}]}, {"dose": "O2", "sum": "1/2 O2(g) → O*", "steps": [{"step": "O2(g) → O2*", "times": "1/2", "rev-vdW-DF2": [-2.83, 0.0, 5.2, 5.1, 5.1], "r²SCAN+rVV10": [-2.8, 0.0, 5.2, 5.1, 5.1], "optB88-vdW": [-2.86, 0.0, 5.2, 5.1, 5.1], "RPBE": [-2.23, 0.0, 5.2, 5.1, 5.1]}, {"step": "O2* → 2 O*, with no saddle by assumption", "times": "1/2", "note": "Many starts of O2* fell apart as they relaxed on the learned potential PET-MAD, so the simulation lets it split and rejoin with no saddle, beside any path that has one. DFT didn't test that.", "reaction_energy_eV": {"rev-vdW-DF2": -3.57, "r²SCAN+rVV10": -3.83, "optB88-vdW": -3.57, "RPBE": -3.41}}]}, {"dose": "H2", "sum": "H2(g) + O* → H2O(g)", "steps": [{"step": "H2(g) → H2*", "rev-vdW-DF2": [-0.61, 0.0, 5.8, 5.7, 5.7], "r²SCAN+rVV10": [-0.76, 0.0, 5.8, 5.7, 5.7], "optB88-vdW": [-0.55, 0.0, 5.8, 5.7, 5.7], "RPBE": [-0.41, 0.0, 5.8, 5.7, 5.7]}, {"step": "H2* → 2 H*, with no saddle by assumption", "note": "Many starts of H2* fell apart as they relaxed on the learned potential PET-MAD, so the simulation lets it split and rejoin with no saddle, beside any path that has one. DFT didn't test that.", "reaction_energy_eV": {"rev-vdW-DF2": -0.68, "r²SCAN+rVV10": -0.75, "optB88-vdW": -0.67, "RPBE": -0.64}}, {"step": "H* + O* → OH*", "rev-vdW-DF2": [0.39, 1.27, 0.4, 2.7, 4.3], "r²SCAN+rVV10": [0.43, 1.38, -0.8, 1.6, 3.4], "optB88-vdW": [0.38, 1.32, -0.2, 2.2, 3.9], "RPBE": [0.34, 1.34, -0.4, 2.0, 3.7], "bonds_at_the_saddle": "O–H 1.42 Å", "log10_prefactor": 13.8}, {"step": "OH* + H* → H2O*", "rev-vdW-DF2": [0.83, 1.33, -0.3, 2.0, 3.7], "r²SCAN+rVV10": [0.91, 1.45, -1.6, 1.0, 2.8], "optB88-vdW": [0.84, 1.39, -0.9, 1.5, 3.3], "RPBE": [0.77, 1.46, -1.8, 0.8, 2.7], "bonds_at_the_saddle": "O–H 1.33 Å", "log10_prefactor": 13.7}, {"step": "H2O* → H2O(g)", "rev-vdW-DF2": [0.84, 0.84, 6.6, 8.0, 9.0], "r²SCAN+rVV10": [1.0, 1.0, 4.9, 6.6, 7.8], "optB88-vdW": [0.83, 0.83, 6.7, 8.1, 9.0], "RPBE": [0.41, 0.41, 11.2, 11.8, 12.2], "log10_prefactor": 15.4}]}]}, "competing_reactions": {"fastest_steps_of_each_reactant_and_ligand": {"Ru(C6H6)(chd)*": [{"step": "Ru(C6H6)(chd)* → Ru(chd)* + C6H6*", "values": "as above"}, {"step": "Ru(C6H6)(chd)* → Ru(cyclo[CCHCHCHCHCH])(chd)* + H*", "rev-vdW-DF2": [-1.94, 0.24, 11.7, 12.0, 12.2], "r²SCAN+rVV10": [-2.05, 0.24, 11.6, 11.9, 12.1], "optB88-vdW": [-1.95, 0.28, 11.2, 11.6, 11.8], "RPBE": [-1.9, 0.28, 11.2, 11.6, 11.8], "bonds_at_the_saddle": "C–H 1.56 Å", "log10_prefactor": 14.0}, {"step": "Ru(C6H6)(chd)* → Ru(C6H6)* + chd*", "note": "Its top is the highest of several saddles.", "rev-vdW-DF2": [-2.12, 0.35, 9.8, 10.3, 10.7], "r²SCAN+rVV10": [-2.17, 0.41, 9.0, 9.7, 10.2], "optB88-vdW": [-2.32, 0.22, 11.1, 11.4, 11.6], "RPBE": [-2.54, 0.39, 9.3, 10.0, 10.4], "bonds_at_the_saddle": "Ru–C 2.94 Å", "log10_prefactor": 13.3}, {"step": "Ru(C6H6)(chd)* → Ru(C6H6)(chd)(g)", "rev-vdW-DF2": [4.08, 4.08, -25.9, -18.1, -12.7], "r²SCAN+rVV10": [4.68, 4.68, -32.3, -23.5, -17.3], "optB88-vdW": [3.79, 3.79, -22.8, -15.6, -10.6], "RPBE": [1.02, 1.02, 6.6, 8.7, 10.1], "log10_prefactor": 17.7}], "O2*": [{"step": "O2* → 2 O*", "rev-vdW-DF2": [-3.57, 0.0, 13.0, 13.0, 13.0], "r²SCAN+rVV10": [-3.83, 0.02, 12.8, 12.9, 12.9], "optB88-vdW": [-3.57, 0.0, 13.0, 13.1, 13.1], "RPBE": [-3.41, 0.0, 13.0, 13.1, 13.1], "bonds_at_the_saddle": "O–O 1.51 Å", "log10_prefactor": 13.1}, {"step": "O2* → O2(g)", "rev-vdW-DF2": [2.83, 2.83, -13.4, -8.3, -4.7], "r²SCAN+rVV10": [2.8, 2.8, -13.1, -8.0, -4.4], "optB88-vdW": [2.86, 2.86, -13.8, -8.6, -4.9], "RPBE": [2.23, 2.23, -7.0, -3.0, -0.2], "log10_prefactor": 16.6}], "H2*": [{"step": "H2* → 2 H*, with no saddle by assumption", "values": "as above"}, {"step": "H2* → 2 H*", "rev-vdW-DF2": [-0.68, 0.11, 12.3, 12.5, 12.6], "r²SCAN+rVV10": [-0.75, 0.07, 12.7, 12.8, 12.8], "optB88-vdW": [-0.67, 12.1, 12.3, 12.4], "RPBE": [-0.64, 0.13, 12.1, 12.2, 12.4], "bonds_at_the_saddle": "H–H 1.23 Å", "log10_prefactor": 13.4}, {"step": "H2* → H2(g)", "values": "as above"}], "chd*": [{"step": "chd* → cyclo[CH2CHCHCHCHCH]* + H*", "rev-vdW-DF2": [-0.41, 0.24, 11.3, 11.6, 11.7], "r²SCAN+rVV10": [-0.49, 0.23, 11.4, 11.6, 11.8], "optB88-vdW": [-0.36, 0.32, 10.4, 10.8, 11.1], "RPBE": [-0.31, 0.35, 10.1, 10.6, 10.9], "bonds_at_the_saddle": "C–H 1.44 Å", "log10_prefactor": 13.6}, {"step": "chd* → chd(g)", "rev-vdW-DF2": [3.05, 3.05, -14.5, -8.9, -5.0], "r²SCAN+rVV10": [3.44, 3.44, -18.6, -12.3, -7.9], "optB88-vdW": [2.97, 2.97, -13.6, -8.1, -4.4], "RPBE": [1.6, 1.6, 0.9, 3.8, 5.8], "log10_prefactor": 17.9}], "C6H6*": [{"step": "C6H6* → cyclo[CCHCHCHCHCH]* + H*", "rev-vdW-DF2": [-0.25, 0.43, 9.5, 10.1, 10.5], "r²SCAN+rVV10": [-0.39, 0.34, 10.5, 10.9, 11.1], "optB88-vdW": [-0.13, 0.57, 8.1, 8.9, 9.4], "RPBE": [0.03, 0.72, 6.5, 7.5, 8.3], "bonds_at_the_saddle": "C–H 1.51 Å", "log10_prefactor": 13.9}, {"step": "C6H6* + O* → cyclo[CCHCHCHCHCH]* + OH*", "rev-vdW-DF2": [0.14, 1.42, -0.8, 1.5, 3.2], "r²SCAN+rVV10": [0.04, 1.46, -1.2, 1.2, 2.9], "optB88-vdW": [0.24, 1.53, -2.1, 0.5, 2.3], "RPBE": [0.36, 1.69, -3.7, -0.9, 1.1], "bonds_at_the_saddle": "C–H 1.46 Å, H–O 1.17 Å", "log10_prefactor": 14.0}, {"step": "C6H6* → C6H6(g)", "values": "as above"}]}, "the_precursor_alone": {"about": "One dose and purge of the precursor on the clean face at 400 °C, in rev-vdW-DF2's simulation.", "gases_given_off_less_taken_up_per_nm2": {"C6H6(g)": 120, "H2(g)": 65, "Ru(C6H6)(chd)(g)": -63, "chd(g)": 6.6}, "left_on_each_nm2": {"C2*": 8.5, "CHCHC*": 0.096}, "one_of_its_routes": "Ru(C6H6)(chd)(g) → Ru(s) + 2 C6H6(g) + H2(g)", "steps": [{"step": "Ru(C6H6)(chd)(g) → Ru(C6H6)(chd)*", "values": "as above"}, {"step": "Ru(C6H6)(chd)* → Ru(chd)* + C6H6*", "values": "as above"}, {"step": "Ru(chd)* → Ru(cyclo[CH2CHCHCHCHCH])* + H*", "values": "as above"}, {"step": "Ru(cyclo[CH2CHCHCHCHCH])* → Ru* + cyclo[CH2CHCHCHCHCH]*", "values": "as above"}, {"step": "cyclo[CH2CHCHCHCHCH]* → C6H6* + H*", "values": "as above"}, {"step": "C6H6* → C6H6(g)", "times": "2", "values": "as above"}, {"step": "2 H* → H2*, with no saddle by assumption", "values": "as above"}, {"step": "H2* → H2(g)", "values": "as above"}, {"step": "Ru* → Ru(s)", "values": "as above"}]}, "by_thermodynamics": {"about": "Each reactant's most favourable overall reaction by itself or with the film, whatever its rate, among the calculated solids and this network's gases, by rev-vdW-DF2's free energy at 300 °C.", "Ru(C6H6)(chd)": {"reaction": "Ru(C6H6)(chd)(g) → Ru(s) + 17/2 C(s) + 7/2 CH4(g)", "electronic energy, and free energy at 200, 300 and 400 °C with each gas at 1 bar, in eV": {"rev-vdW-DF2": [-5.39, -7.0, -7.3, -7.58], "r²SCAN+rVV10": [-5.57, -7.17, -7.47, -7.75], "optB88-vdW": [-5.54, -7.15, -7.45, -7.73], "RPBE": [-4.44, -6.05, -6.35, -6.63]}, "agreement": "The functionals agree on the sign at 300 °C, where they differ by up to 1.12 eV, or 16% of its mean size."}, "O2": {"reaction": "Ru(s) + O2(g) → RuO2(s)", "electronic energy, and free energy at 200, 300 and 400 °C with each gas at 1 bar, in eV": {"rev-vdW-DF2": [-3.52, -2.56, -2.37, -2.18], "r²SCAN+rVV10": [-3.73, -2.77, -2.58, -2.4], "optB88-vdW": [-3.79, -2.83, -2.64, -2.45], "RPBE": [-2.5, -1.54, -1.35, -1.16]}, "agreement": "The functionals agree on the sign at 300 °C, where they differ by up to 1.29 eV, or 58% of its mean size."}, "H2": "none"}, "decomposition_in_the_gas": {"method": "Single points in Gaussian bases in our DFT code, on PBE0-D3(BJ) structures, for the single steps that a search with the learned potential OrbMol-v2 found likeliest. Saddles have transition-state theory's rates, and bonds that break without one a ceiling, from rejoining at every collision. The rates are for 10 Pa of the vapour in 100 Pa of N2, and are forward ones alone, so less is lost where the products rejoin. Surfaces, chains and routes of several steps aren't counted, and can be far faster. Against 5 measured rates of silanes' and aluminium alkyls' eliminations at high pressure, the rates were off by a mean factor of 18.1 in ωB97M-V, 19.8 in PBE0-D3(BJ) and 86.0 in r²SCAN-D4. As free-energy barriers, in ωB97M-V, 8 differences between them of over 0.2 eV (0.68 on average) were 29% off, and 100% had the right sign. So ωB97M-V missed our pass mark (tenfold, with differences under 50% off and 85% right in sign). No transition metal's rate was checked, nor the slowing at low pressure. These rates aren't in the simulation.", "Ru(C6H6)(chd)": {"fastest_at_400_°C": "Ru(C6H6)(chd) → Ru(chd) + C6H6", "doubts": ["A cyclic diene can pass its hydrogens to the metal and on to another ligand, or lose them as H2, in several steps, which the total lacks.", "Some of these results are doubtful; see the notes after them."], "log10 of a ceiling on the calculated channels' forward rate per second at 200, 300 and 400 °C": {"ωB97M-V": [-14.0, -8.3, -4.3], "PBE0-D3(BJ)": [-14.0, -8.3, -4.3], "r²SCAN-D4": [-15.0, -9.1, -5.0], "ωB97M(2)": [-20.2, -13.4, -8.6], "CCSD(T)": [-17.6, -11.3, -6.8]}, "notes_on_the_results": {"doubts": ["ωB97M-V's energy of Ru(C6H6)(chd) → Ru(chd) + C6H6 is 33 kJ/mol below CCSD(T)'s 338 (both electronic), so the main value is unsure.", "The energy of Ru(C6H6)(chd) → Ru(chd) + C6H6 by ωB97M(2) lies 47 kJ/mol outside the other functionals' 305 to 314 (all electronic). Either side may be wrong."]}}, "O2": {"fastest_at_400_°C": "O2 → 2 O", "log10 of a ceiling on the calculated channels' forward rate per second at 200, 300 and 400 °C": {"ωB97M-V": [-48.3, -38.7, -32.0], "PBE0-D3(BJ)": [-49.1, -39.4, -32.5], "r²SCAN-D4": [-51.4, -41.2, -34.1], "ωB97M(2)": [-47.9, -38.4, -31.7], "CCSD(T)": [-45.8, -36.6, -30.2]}}, "H2": {"fastest_at_400_°C": "H2 → 2 H", "log10 of a ceiling on the calculated channels' forward rate per second at 200, 300 and 400 °C": {"ωB97M-V": [-39.8, -31.6, -25.8], "PBE0-D3(BJ)": [-38.0, -30.1, -24.5], "r²SCAN-D4": [-39.4, -31.3, -25.6], "ωB97M(2)": [-39.8, -31.6, -25.8], "CCSD(T)": [-40.2, -31.9, -26.1]}}}}, "simulated_growth": {"about": "Simulated every 25 °C. Growth is the metal's atoms a nm² in the last cycle, and counts from 0.15. It's unlimited, as in chemical vapour deposition, if it's over 30 or if a dose of the precursor by itself still deposits over a quarter as much after 200 to 1,900 s of it, on the shared steps, which lack any traps or routes that this cycle's add. That deposit may then still be changing, by tenfold or more. What one reactant deposits otherwise is named at about that share, and etching is a net loss of the metal. Such rates assume an endless supply of gas. Self-limited growth needn't be saturated, since the cycle may clear the residues that stop a reactant by itself. A window is where growth is self-limited, the metal's share of the deposit is within 9 at.% of the film's, the precursor doesn't go on depositing with its residues, and no foreign solid is named. One is named only if it's favoured at the end of every dose (in unlimited growth, of the precursor's), among the elements and the incomplete set of compounds, nearly all binary, that were calculated. The face also has to hold over one atom a nm² of each of its foreign elements, even if only in whole ligands, so a solid may be favoured within a window too. Of several, the one that gains most for each of its atoms is named, though another may be more stable. Where the cycles swing, and no solid passes that test in all of them, one that passes it in over half of them is named. Wherever growth passed those tests as self-limited, up to five cycles were also run with the precursor's dose 100 times as long, and likewise with that of any co-reactant with Al or Zn. The precursor's part of a deposit is its metal, and that co-reactant's is all the rest. Unless that part was then under 4.5 atoms a nm², or under 7.5 times the usual growth, whole runs followed with the dose 10 and 100 times as long, and one that swings gives its mean. A rise from one length to the next is steep if each usual dose's length adds over 0.15 atoms a nm², and over a quarter of the usual growth. Growth doesn't count as self-limited where that part passes 45 atoms a nm² (80 for the precursor on a metal, with a co-reactant of Si or B, or with one of Al or Zn where the precursor alone deposits under 0.15) with or after a steep rise, even if it then levels off. Where the hundredfold dose gave under 45, but over 13.5 and over 22.5 times the usual growth, a dose 1,000 times as long was run too, which counts only if its own rise is steep. All those runs start from the clean face, which a longer dose can poison sooner, so a rise can be missed. The amounts are given up to 400 °C, and not for the further runs. All four functionals put every checked deposition from a halide, a carbonyl or RuO4 too far uphill, by about half of its enthalpy's mean size, so a lack of growth, or etching, may be false even where they agree.", "doubt": "At 250 °C in RPBE the deposit rises in step with the precursor's dose, though the precursor alone deposits almost nothing. That run has only the shared steps, and may crowd the precursor's own O, N or Si differently, so either result may be false. In the model all sites are alike, and each fragment and top has the best place that was found, so on this face every site can act as the step's edge, and the terraces have no paths of their own. As the precursor lands, a ligand already lets go of much of its hold on the metal, so its binding includes that, and its first barriers aren't those of the whole molecule. Whether a search finds such a form is partly chance, and can make similar precursors' binding differ by over 2 eV. The precursor's carbon has no sink in the model's main runs, so any that stays shuts the face, and limits the growth by assumption. A lack of deposition by the precursor alone, or a window's upper end, is therefore no sign that it's stable. In the other limit, if its carbon can also become graphite with no barrier, which may be too easy, the precursor alone first goes on depositing at 300 °C in rev-vdW-DF2. Only bare C atoms and chains become graphite, so any other fragments can jam the face, and delay that by over 100 K. RuO2 or RuO3 leaves as fast as its vapour pressure in the model allows at 550 to 650 °C in rev-vdW-DF2; 600 to 650 °C in r²SCAN+rVV10; 525 to 650 °C in optB88-vdW; 400 to 575 °C in RPBE. That rate is an upper bound, and the pressure can be several powers of ten off, so any etching, onset or end of growth there is unsure. Growth counts as self-limited at 475 to 500 °C in rev-vdW-DF2; 500 to 550 °C in r²SCAN+rVV10; 275 to 300 and 400 to 500 °C in optB88-vdW, though it's unlimited at a lower temperature. Only thresholds tell the two apart, so it may still rise in step with the dose. At 250 °C in rev-vdW-DF2; 300 °C in r²SCAN+rVV10; 275 °C in optB88-vdW the cycles don't settle, but swing, and their mean is given. Such swings need the model's uniform layer, and may not be real. Up to 400 °C the film is etched as RuO4 in only some functionals (275 to 400 °C in RPBE), so that may be their error. Whether rev-vdW-DF2 has a window rests on which adsorbates are assumed to crowd each other.", "rev-vdW-DF2": {"outcomes": {"50 to 225 °C": "no growth of Ru", "250 to 300 °C": "self-limited growth", "325 to 450 °C": "unlimited growth, with solid C favoured", "475 to 500 °C": "self-limited growth", "525 to 650 °C": "etching"}, "°C": [100, 150, 200, 250, 300, 350, 400], "Ru in a cycle": [0, 0, 0, 0.78, 22, 81, 63], "Ru from the precursor alone, with no sink for its carbon": [0, 0, 0, 0, 0, 0, 0], "Ru from the precursor alone, if its residues can form solids, and its carbon graphite, with no barrier": [0, 0, 0, 0, 1.0, 81, 66], "where_the_layer_swings_from_cycle_to_cycle_so_that_the_last_ones'_mean_is_given": "250 °C", "C left in broken ligands by its first dose": [12, 17, 17, 17, 17, 17, 17], "at_225_°C_where_the_cycles_give_no_growth": {"left_on_each_nm2": {"CHCHC*": 5.6, "O*": 1.6}, "most_limiting_step": "CHCHC* → CHC* + CH*, in the dose and purge of H2. Its barrier on the bare face is 1.29 eV. Made ten times faster both ways, it raises the growth a few cycles later from 0.002 to 0.023, the most of 27 tried that pile up no residue. Over the last 20 of 200 more cycles the mean growth is 1 with that haste, and 0.002 without."}}, "r²SCAN+rVV10": {"outcomes": {"50 to 275 °C": "no growth of Ru", "300 to 350 °C": "self-limited growth", "375 to 475 °C": "unlimited growth, with solid C favoured", "500 to 550 °C": "self-limited growth", "575 to 650 °C": "etching"}, "°C": [100, 150, 200, 250, 300, 350, 400], "Ru in a cycle": [0, 0, 0, 0, 2.8, 22, 44], "Ru from the precursor alone, with no sink for its carbon": [0, 0, 0, 0, 0, 0, 0], "Ru from the precursor alone, if its residues can form solids, and its carbon graphite, with no barrier": [0, 0, 0, 0, 0, 0.58, 42], "still_changing_in_the_last_cycle": "50 to 75 °C", "earlier_cycles_that_did_grow_where_the_last_doesn't,_if_ten_or_more": {"50 °C": 93}, "where_the_layer_swings_from_cycle_to_cycle_so_that_the_last_ones'_mean_is_given": "300 °C", "C left in broken ligands by its first dose": [9.8, 16, 17, 17, 17, 17, 17], "at_275_°C_where_the_cycles_give_no_growth": {"left_on_each_nm2": {"CHCHC*": 5.6, "O*": 1.2, "H*": 0.15}, "most_limiting_step": "CHCHC* → CHC* + CH*, in the dose and purge of H2. Its barrier on the bare face is 1.35 eV. Made ten times faster both ways, it raises the growth a few cycles later from 0.0025 to 0.59, the most of 28 tried that pile up no residue. Over the last 20 of 200 more cycles the mean growth is 3.2 with that haste, and 0.0025 without."}}, "optB88-vdW": {"outcomes": {"50 °C": "unlimited growth", "75 to 250 °C": "no growth of Ru", "275 to 300 °C": "self-limited growth", "325 to 375 °C": "unlimited growth, with solid C favoured", "400 to 500 °C": "self-limited growth", "525 to 650 °C": "etching"}, "°C": [100, 150, 200, 250, 300, 350, 400], "Ru in a cycle": [0, 0, 0, 0.011, 14, 52, 29], "Ru from the precursor alone, with no sink for its carbon": [0, 0, 0, 0, 0, 0, 0], "Ru from the precursor alone, if its residues can form solids, and its carbon graphite, with no barrier": [0, 0, 0, 0, 0.17, 51, 31], "where_the_layer_swings_from_cycle_to_cycle_so_that_the_last_ones'_mean_is_given": "275 °C", "C left in broken ligands by its first dose": [11, 17, 17, 17, 17, 17, 17]}, "RPBE": {"outcomes": {"50 °C": "no growth of Ru, with solid RuO2 favoured", "75 to 225 °C": "self-limited growth", "250 °C": "growth; the deposit rises steeply with a longer dose of Ru(C6H6)(chd), to several layers", "275 to 650 °C": "etching"}, "°C": [100, 150, 200, 250, 300, 350, 400], "Ru in a cycle": [11, 1.9, 2.2, 3.0, -170, -2800, -22000], "Ru from the precursor alone, with no sink for its carbon": [0, 0.01, 0.1, 0, 0, 0, 0], "Ru from the precursor alone, if its residues can form solids, and its carbon graphite, with no barrier": [0, 0.01, 3.9, 23, 94, 120], "atoms a nm² in a cycle with longer doses of Ru(C6H6)(chd)": {"100 °C, where a longer dose's amounts are still changing": {"times as long": [1, 10, 100], "Ru": [11, 17, 20]}, "225 °C": {"times as long": [1, 10, 100], "Ru": [2.6, 7.6, 54]}, "250 °C": {"times as long": [1, 10, 100], "Ru": [3.0, 23, 190]}}, "still_changing_in_the_last_cycle": "100 °C", "C left in broken ligands by its first dose": [1.5, 1.9, 1.4, 1.4, 4.8, 11, 12], "at_50_°C_where_the_cycles_give_no_growth": {"left_on_each_nm2": {"O*": 13, "H*": 3.5, "RuO(chd)*": 2.2, "CHCHC*": 0.085}, "most_limiting_step": "H* + O* → OH*, in the dose and purge of H2. Its barrier on the bare face is 1.34 eV. Made ten times faster both ways, it raises the growth a few cycles later from 1.4e-05 to 0.025, the most of 9 tried that pile up no residue. Over the last 20 of 200 more cycles the mean growth is 0.025 with that haste, and 5.1e-06 without."}}, "rev-vdW-DF2, if every adsorbate crowds every other": {"50 to 225 °C": "no growth of Ru, with solid RuO2 favoured", "250 °C": "no growth of Ru", "275 to 300 °C": "self-limited growth, with solid C favoured", "325 to 450 °C": "unlimited growth, with solid C favoured", "475 to 500 °C": "self-limited growth", "525 to 650 °C": "etching"}}, "one_simulated_cycle": {"about": "Cycle 3 of rev-vdW-DF2's simulation at 275 °C, on each nm². Only the largest amounts are given.", "doses": [{"dose": "Ru(C6H6)(chd)", "gases_given_off_less_taken_up": {"C6H6(g)": 15, "Ru(C6H6)(chd)(g)": -11, "H2(g)": 9.7, "chd(g)": 3.7, "CO(g)": 0.0091}, "left_after_its_purge": {"CHCHC*": 5.6, "O*": 0.94}}, {"dose": "O2", "gases_given_off_less_taken_up": {"O2(g)": -27, "CO2(g)": 17, "H2O(g)": 5.6}, "left_after_its_purge": {"O*": 16}}, {"dose": "H2", "gases_given_off_less_taken_up": {"H2(g)": -15, "H2O(g)": 15}, "left_after_its_purge": {"O*": 0.95}}]}, "simulated_window_up_to_400_°C": {"rev-vdW-DF2": "250 to 300 °C", "r²SCAN+rVV10": "300 to 350 °C", "optB88-vdW": "275 to 300 and 400 °C", "RPBE": "75 to 225 °C", "agreement": "All have one, but no temperature is in all of them.", "rev-vdW-DF2, if every adsorbate crowds every other": "none", "what the precursor's own deposition leaves of each window if its carbon can also become graphite with no barrier": {"rev-vdW-DF2": "250 to 300 °C", "r²SCAN+rVV10": "300 to 350 °C", "optB88-vdW": "275 to 300 °C", "RPBE": "75 to 225 °C"}, "caveat": "Within rev-vdW-DF2's window, a long dose of the precursor by itself favours solid C. It might go on decomposing on that solid, which the model can't show, so a real window may end far lower.", "solids_within_a_cycle": "At 275 °C rev-vdW-DF2 favours solid C after Ru(C6H6)(chd), by 0.55 eV an atom; and RuO2 after O2, by 0.70 eV an atom. The model keeps such atoms on top, for another dose to remove, so a real film may be less pure, or that solid."}}